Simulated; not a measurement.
{"formula": "Fe7W(PO4)12", "space_group": "P1", "property": "relaxed structure and formation energy", "method": {"name": "r²SCAN+U (U = 2.5 eV on Fe and 3 eV on W)", "program": "dft", "known_error": "On oxides and halides with a U in our tests, it missed measured formation enthalpies by 0.03 eV per atom and volumes by 1% on average. Its competing phases and elements may have used any of our builds. Put on one zero, their energies agreed within 0.13 meV per atom in nine of ten, but about one magnetic run in fifty ended in another state."}, "notes": ["The values with spin–orbit coupling rest on a further run, with no atom moved and the spins started along c. All the others leave it out.", "The hull is built from a list of measured and predicted phases of these elements, in the same method. Most of those were relaxed by a learned potential and then loosely by DFT, which in a few left the potential's cell as it was.", "The energies of the metals with a U, and of O₂, F₂ and Cl₂, each have a shift that is fitted to measured formation enthalpies.", "A label such as Fe1 counts that element's sites, in the structure's order.", "The formation energy is relative to Fe's fitted energy, W's fitted energy, black P (measured enthalpies usually start from red P or else from white P, which lies higher) and O₂'s fitted energy.", "The formation energy isn't corrected for spin–orbit coupling.", "r²SCAN+U can choose the wrong magnetic order, or give one to a crystal that really has none."], "caution": "Some of these results are doubtful; see the notes after them.", "values": {"formation_energy_eV_per_atom": -1.969, "energy_above_hull_meV_per_atom": 136, "band_gap_eV": 0.0, "states_at_fermi_level_per_eV_per_atom": 0.19, "unenhanced_sommerfeld_coefficient_mJ_per_K2_per_mol_of_atoms": 0.45, "density_g_per_cm3": 3.28, "volume_Å3_per_atom": 12.75, "magnetic_order": "ferrimagnetic", "kind_of_order_is_decided_in_this_method": true, "net_moment_μB_per_formula_unit": 10.0, "band_gap_with_spin_orbit_eV": 0.0, "states_at_fermi_level_with_spin_orbit_per_eV_per_atom": 0.19, "dimensions_of_bonding": 3, "is_polar": true, "nearest_neighbours_Å": {"P–O": 1.51, "W–O": 1.89, "Fe–O": 1.92}, "neighbours": {"Fe1, Fe2, Fe3, Fe4 and Fe6": "6 O at 1.92 to 2.04 Å [FeO₆ octahedron, angles 74 to 106°]", "Fe5 and Fe7": "6 O at 1.93 to 2.00 Å [FeO₆ octahedron, angles 84 to 95°]", "W": "6 O (3 at 1.89 and 3 at 1.90 Å) [WO₆ octahedron]", "P1, P2, P3, P4, P5, P6, P7, P8, P9, P10, P11 and P12": "4 O at 1.51 to 1.58 Å", "O1, O2, O3, O4, O5, O6, O7, O8, O9, O10, O11, O12, O13, O14, O15, O17, O19, O20, O22, O23, O24, O25, O27, O28, O29, O31, O32, O34, O35, O36, O37, O38, O39, O40, O41, O42, O43, O44, O45, O46, O47 and O48": "1 P at 1.51 to 1.55 Å and 1 Fe at 1.92 to 2.04 Å (P–O–Fe 134 to 168°)", "O16, O18, O21, O26, O30 and O33": "1 P at 1.57 to 1.58 Å and 1 W at 1.89 to 1.90 Å (P–O–W 147 to 163°)"}, "lowest_mixture_of_other_formulas": [{"formula": "Fe4(P2O7)3", "space_group": "P2_1/c", "share_of_atoms": 0.76, "formation_energy_eV_per_atom": -2.243, "structure_is_from": "the Materials Project"}, {"formula": "W2O3(PO4)2", "space_group": "Pnma", "share_of_atoms": 0.11, "formation_energy_eV_per_atom": -2.304, "structure_is_from": "the Materials Project"}, {"formula": "O2", "share_of_atoms": 0.066}, {"formula": "FeP3O9", "space_group": "Cc", "share_of_atoms": 0.064, "formation_energy_eV_per_atom": -2.302, "structure_is_from": "the Materials Project"}], "energy_above_that_mixture_meV_per_atom": 136}, "structure": {"cell": {"a": 8.612, "b": 8.449, "c": 11.911, "alpha": 90.51, "beta": 90.25, "gamma": 89.7}, "sites": [["Fe", "1a", 0, 0, 0], ["Fe", "1a", -0.0021, 0.5025, 0.2664], ["Fe", "1a", 0.4451, 0.491, 0.506], ["Fe", "1a", 0.4475, -0.0021, 0.7608], ["Fe", "1a", 0.4974, 1.004, 0.2657], ["Fe", "1a", 0.9519, 0.993, 0.5057], ["Fe", "1a", 0.9415, 0.5012, 0.7739], ["W", "1a", 0.5024, 0.499, 1.0008], ["P", "1a", 0.0764, 0.147, 0.7368], ["P", "1a", 0.0737, 0.6321, 0.5397], ["P", "1a", 0.2219, 0.7173, 0.8844], ["P", "1a", 0.2228, 0.209, 0.3905], ["P", "1a", 0.3581, 0.6422, 0.2419], ["P", "1a", 0.3576, 0.1368, 0.0289], ["P", "1a", 0.5844, 0.8588, 0.5183], ["P", "1a", 0.5915, 0.3593, 0.7374], ["P", "1a", 0.7165, 0.2827, 0.3723], ["P", "1a", 0.727, 0.7834, 0.8805], ["P", "1a", 0.8549, 0.8584, 0.231], ["P", "1a", 0.8678, 0.3594, 0.0237], ["O", "1a", 0.0228, 0.0435, 0.8352], ["O", "1a", 0.0211, 0.5997, 0.4191], ["O", "1a", 0.088, 0.3208, 0.7708], ["O", "1a", 0.062, 0.8082, 0.5666], ["O", "1a", 0.1129, 0.6455, 0.797], ["O", "1a", 0.1491, 0.0657, 0.4444], ["O", "1a", 0.103, 0.3165, 0.3354], ["O", "1a", 0.1444, 0.8156, 0.9754], ["O", "1a", 0.1847, 0.1245, 0.0455], ["O", "1a", 0.1993, 0.5814, 0.21], ["O", "1a", 0.2456, 0.5877, 0.5543], ["O", "1a", 0.2394, 0.083, 0.7114], ["O", "1a", 0.3088, 0.3038, 0.4829], ["O", "1a", 0.3429, 0.8076, 0.8201], ["O", "1a", 0.3326, 0.1582, 0.2956], ["O", "1a", 0.3096, 0.5801, 0.9472], ["O", "1a", 0.3581, 0.8192, 0.2604], ["O", "1a", 0.4006, 0.3159, 0.0519], ["O", "1a", 0.4064, 0.0996, 0.9096], ["O", "1a", 0.4178, 0.5495, 0.3427], ["O", "1a", 0.4702, 0.5999, 0.1412], ["O", "1a", 0.5171, 0.4813, 0.6619], ["O", "1a", 0.459, 0.0359, 0.1056], ["O", "1a", 0.4818, 0.8874, 0.6196], ["O", "1a", 0.5235, 0.9651, 0.4242], ["O", "1a", 0.5331, 0.3985, 0.8599], ["O", "1a", 0.5436, 0.1927, 0.7061], ["O", "1a", 0.5764, 0.6824, 0.4829], ["O", "1a", 0.6119, 0.3376, 0.4674], ["O", "1a", 0.6047, 0.6803, 0.9452], ["O", "1a", 0.6375, 0.1913, 0.2765], ["O", "1a", 0.6459, 0.9194, 0.8226], ["O", "1a", 0.6968, 0.4159, 0.0496], ["O", "1a", 0.6787, 0.8751, 0.2273], ["O", "1a", 0.7694, 0.3613, 0.7429], ["O", "1a", 0.7547, 0.8917, 0.5448], ["O", "1a", 0.7912, 0.4244, 0.3164], ["O", "1a", 0.7973, 0.6804, 0.7871], ["O", "1a", 0.8334, 0.1742, 0.4322], ["O", "1a", 0.8383, 0.8417, 0.9693], ["O", "1a", 0.8587, 0.1876, -0.0136], ["O", "1a", 0.8973, 0.6891, 0.2028], ["O", "1a", 0.9306, 0.4721, 0.9347], ["O", "1a", 0.912, 0.9018, 0.3512], ["O", "1a", 0.9654, 0.3799, 0.1281], ["O", "1a", 0.968, 0.5307, 0.6138], ["O", "1a", 0.9679, 0.1235, 0.6376], ["O", "1a", 0.943, 0.9777, 0.1599]], "relaxed_in": "r²SCAN+U (U = 2.5 eV on Fe and 3 eV on W)", "before_relaxation": {"source": "a calculated one from the Materials Project", "space_group": "P1", "cell": {"a": 8.79, "b": 8.796, "c": 12.242, "alpha": 89.86, "beta": 89.85, "gamma": 89.95}, "sites": [["Fe", "1a", 0, 0, 0], ["Fe", "1a", 0.0002, 0.5016, 0.262], ["Fe", "1a", 0.427, 0.5013, 0.5003], ["Fe", "1a", 0.4301, 0.0005, 0.7644], ["Fe", "1a", 0.499, 0.999, 0.2623], ["Fe", "1a", 0.9282, 0.9994, 0.5007], ["Fe", "1a", 0.9289, 0.4994, 0.7624], ["W", "1a", 0.4988, 0.4991, 0.9973], ["P", "1a", 0.0705, 0.1418, 0.7367], ["P", "1a", 0.0699, 0.641, 0.5264], ["P", "1a", 0.2129, 0.7163, 0.8785], ["P", "1a", 0.2137, 0.2172, 0.3826], ["P", "1a", 0.3547, 0.6433, 0.2379], ["P", "1a", 0.3577, 0.1389, 0.0261], ["P", "1a", 0.5707, 0.8567, 0.5264], ["P", "1a", 0.5718, 0.3569, 0.7335], ["P", "1a", 0.7135, 0.2838, 0.3828], ["P", "1a", 0.7184, 0.7851, 0.8802], ["P", "1a", 0.8582, 0.8587, 0.2369], ["P", "1a", 0.8593, 0.3563, 0.0251], ["O", "1a", 0.0209, 0.0817, 0.8494], ["O", "1a", 0.0231, 0.5819, 0.4133], ["O", "1a", 0.0558, 0.3153, 0.7302], ["O", "1a", 0.0562, 0.8154, 0.5294], ["O", "1a", 0.1133, 0.6116, 0.8105], ["O", "1a", 0.1152, 0.1118, 0.4534], ["O", "1a", 0.1149, 0.3146, 0.3063], ["O", "1a", 0.1223, 0.8122, 0.9599], ["O", "1a", 0.1881, 0.1104, 0.0469], ["O", "1a", 0.1915, 0.5988, 0.2108], ["O", "1a", 0.2366, 0.601, 0.5491], ["O", "1a", 0.2378, 0.0992, 0.7144], ["O", "1a", 0.3089, 0.3155, 0.4604], ["O", "1a", 0.3134, 0.8128, 0.8042], ["O", "1a", 0.316, 0.1173, 0.3109], ["O", "1a", 0.3195, 0.6069, 0.948], ["O", "1a", 0.3735, 0.8145, 0.234], ["O", "1a", 0.3829, 0.3187, 0.0313], ["O", "1a", 0.4061, 0.085, 0.9126], ["O", "1a", 0.4096, 0.5744, 0.3447], ["O", "1a", 0.4605, 0.575, 0.1422], ["O", "1a", 0.4611, 0.4359, 0.6558], ["O", "1a", 0.4621, 0.0712, 0.1121], ["O", "1a", 0.4649, 0.9244, 0.6134], ["O", "1a", 0.5215, 0.92, 0.4152], ["O", "1a", 0.5285, 0.4143, 0.8534], ["O", "1a", 0.5544, 0.1848, 0.729], ["O", "1a", 0.558, 0.6829, 0.5271], ["O", "1a", 0.6119, 0.3814, 0.4564], ["O", "1a", 0.6162, 0.6766, 0.9538], ["O", "1a", 0.6172, 0.1863, 0.3053], ["O", "1a", 0.6171, 0.8903, 0.8133], ["O", "1a", 0.6864, 0.405, 0.0466], ["O", "1a", 0.6914, 0.9014, 0.2148], ["O", "1a", 0.7373, 0.4004, 0.7129], ["O", "1a", 0.737, 0.8991, 0.5492], ["O", "1a", 0.8112, 0.3895, 0.3118], ["O", "1a", 0.8128, 0.6871, 0.8032], ["O", "1a", 0.8136, 0.1861, 0.458], ["O", "1a", 0.8146, 0.878, 0.959], ["O", "1a", 0.8646, 0.1828, 0.0307], ["O", "1a", 0.8722, 0.6849, 0.2337], ["O", "1a", 0.9039, 0.4167, 0.9134], ["O", "1a", 0.9065, 0.9192, 0.3492], ["O", "1a", 0.9591, 0.4272, 0.1128], ["O", "1a", 0.9628, 0.5711, 0.6111], ["O", "1a", 0.9645, 0.0703, 0.6514], ["O", "1a", 0.966, 0.9305, 0.1522]]}}, "notes_on_the_results": {"notes": ["DFT reaches this structure both by itself and after a learned potential has taken the relaxation's first steps. No distortion of lower symmetry was looked for, except any that an order of spins or orbitals brings, so the crystal may be unstable against one.", "The states at the Fermi level are averaged over about 0.1 eV. Its bands overlap so little that this average may be what gives it most of them, so they and the Sommerfeld coefficient are only rough.", "The crystal's relaxation moved far from the starting structure.", "Through its 6 O, each Fe shares corners with 6 P. Through its 6 O, W shares corners with 6 P. Through its 4 O, each P shares corners with 3 to 4 Fe and 0 to 1 W.", "No other structure of this formula was found to lie lower.", "Occupations of the d shells' natural orbitals, out of 1 for each spin, with U = 2.5 eV on Fe and 3 eV on W: Fe1, majority 0.99 × 4, 0.97 and minority 0.22, 0.21, 0.11, 0.09, 0.08; Fe2, majority 0.99 × 5 and minority 0.20 × 2, 0.10 × 2, 0.09; Fe3, majority 0.99 × 4, 0.97 and minority 0.21 × 2, 0.12, 0.10, 0.08; Fe4, majority 0.99 × 5 and minority 0.20 × 2, 0.11, 0.10, 0.09. Other sites are left out.", "The electrons with a U may settle in several states, and this is the lowest that a search found in this cell.", "It has no gap, as the valence and conduction bands overlap, by at least 0.03 eV.", "With spin–orbit coupling it has no gap, as the valence and conduction bands, of both spins together, overlap by at least 0.03 eV. Without it there is none, as they overlap by at least 0.03 eV. The two overlaps come from different k-points, so a change in them needn't all be the coupling's.", "The crystal comes out as a metal with its U, which suits insulators: a U favours moments, and an order of charges or orbitals that would open a gap can be missed."]}, "run_times": {"relaxation_and_ground_state": ["The learned potential PET-OMat, first guess at the structure, which DFT may not use (68 atoms): 44 s on 4 vCPUs (AMD EPYC).", "r²SCAN+U single point, 74 runs: from 26 s (68 atoms, 8 k-points, spin-polarised, light settings) to 18 min (136 atoms, 16 k-points, spin-polarised, light settings) on 16 vCPUs, summing to 4.9 h.", "r²SCAN+U search for the lowest filling of the orbitals, 3 runs (68 atoms, 4 k-points, spin-polarised, light settings): 64 s to 3.0 min each on 16 vCPUs (Intel Xeon), summing to 6.0 min.", "r²SCAN+U relaxation, 11 runs (spin-polarised): from 2.9 min (68 atoms, 18 k-points, 10 steps) to 39 min (136 atoms, 30 k-points, 10 steps) on 16 vCPUs (Intel Xeon), summing to 4.2 h.", "r²SCAN+U single point with band energies, 3 runs (68 atoms, 96 k-points, spin-polarised): from 10 min (bands at 30 k-points) to 16 min (bands at 154 k-points) on 16 vCPUs (Intel Xeon), summing to 38 min.", "r²SCAN+U single point with density of states (68 atoms, 24 k-points, 192-point k-mesh for the density of states, spin-polarised): 9.9 min on 16 vCPUs (Intel Xeon).", "r²SCAN+U+SOC single point with density of states (68 atoms, 24 k-points, 192-point k-mesh for the density of states): 27 min on 16 vCPUs (Intel Xeon).", "r²SCAN+U+SOC single point with band energies (68 atoms, 24 k-points, bands at 17 k-points): 11 min on 16 vCPUs (Intel Xeon).", "Together these used 169 vCPU-hours."]}}